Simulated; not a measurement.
{"formula": "SrCu2TiS4", "space_group": "I222", "property": "orbital make-up of the electronic states", "method": {"name": "r²SCAN, with Löwdin's projections of the states", "program": "our DFT code", "known_error": "In our tests on 61 crystals, our DFT code and VASP agreed within 0.05 eV on a centre and 1 point on a share nine times in ten, but another choice of orbitals often changes a share by 10 to 60% of itself, and typically moves a centre by 0.1 eV, or by 0.3 for an early metal's d and 0.7 for a metal's p."}, "notes": ["Our DFT code projects the states on free atoms' orbitals, made orthogonal by Löwdin's method, and our own script averages over energy, so counts and shares are approximate.", "A shell's centre is the mean energy of the middle 80% of its filled states, over all its element's atoms, and its marks are the means around their 10% and 90% points. Its count includes its share of the bonds, so a formally empty shell has one too.", "Energies are from the valence-band top, and states are counted down to −12 eV, or −17 for Ti 3d and S 3p. A shell may have gaps between its marks, so its centre is a mean and needn't be a level. Weight in a distant band can pull a mark far out, and the centre too.", "The shares of the highest filled and the lowest empty state are means over any states that are degenerate with them. Those within 0.3 eV can differ, since a flatter band nearby can outweigh that state.", "The rest of the states lies in shells that aren't named, such as most elements' outer s, or in no orbital, as between the atoms. Most metals' empty p shells aren't projected on, so their neighbours' counts and shares take in part of that weight.", "The empty d shell of Sr is projected on for the shares, and not for the counts.", "The d shell of Sr is wide enough to take in part of the neighbours' states, so its weight in the filled states can be too high.", "The remaining notes are on the crystal's structure and ground state.", "r²SCAN puts Cu's and Ag's filled d levels too high, so such a compound's gap is typically 0.6 to 1.1 eV too narrow, and can close."], "values": {"filled_shells": {"Cu 3d": {"electrons_per_atom": 9.7, "centre_eV": -2.58, "lower_mark_eV": -4.2, "upper_mark_eV": -1.7}, "Ti 3d": {"electrons_per_atom": 2.6, "centre_eV": -3.65, "lower_mark_eV": null, "upper_mark_eV": -1.8}, "S 3p": {"electrons_per_atom": 4.9, "centre_eV": -3.87, "lower_mark_eV": -5.5, "upper_mark_eV": -1.9}}, "shares_within_0.3_eV_of_the_valence_band_top_percent": {"S 3p": 41, "Cu 3d": 41, "Ti 3d": 6, "Sr 4d": 1, "the rest": 11}, "shares_within_0.3_eV_of_the_conduction_band_bottom_percent": {"Ti 3d": 74, "S 3p": 9, "Sr 4d": 4, "Cu 3d": 2, "the rest": 10}, "shares_of_the_highest_filled_state_percent": {"S 3p": 45, "Cu 3d": 41, "Ti 3d": 3, "the rest": 11}, "shares_of_the_lowest_empty_state_percent": {"Ti 3d": 86, "Sr 4d": 4, "S 3p": 2, "Cu 3d": 2, "the rest": 7}}, "structure": {"cell": {"a": 6.069, "b": 7.102, "c": 7.888}, "sites": [["Sr", "2a", 0, 0, 0], ["Cu", "4j", 0, 0.5, 0.1592], ["Ti", "2c", 0, 0, 0.5], ["S", "8k", 0.2113, 0.1852, 0.3281]], "relaxed_in": "r²SCAN", "starting_structure": "a calculated one from the Alexandria database"}, "ground_state": {"method": "r²SCAN", "program": "our DFT code", "energy_above_hull_meV_per_atom": 81, "magnetic_order": "none"}, "notes_on_the_results": {"notes": ["Part of Ti 3d lies far down, among the s bands, which pull its lower mark down to −8.0 eV, so that isn't given as a value."]}, "run_times": {"this_property": ["Our DFT code, r²SCAN single point with density of states, 2 runs (8 atoms, 6×6×6 k-mesh, 12×12×12 k-mesh for the density of states): 28 to 34 s each on 16 vCPUs (AMD EPYC).", "Of these, the runs added for the analysis of the shells (methods run: r²SCAN) used 7.5 vCPU-minutes.", "Of these, the runs added for the analysis of the band edges (methods run: r²SCAN) used 9.1 vCPU-minutes.", "A calculation may also rest on runs that weren't added for it."]}}